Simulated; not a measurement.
{"formula": "YRh2Sn", "space_group": "I4/mmm", "property": "orbital make-up of the electronic states", "method": {"name": "r²SCAN, with Löwdin's projections of the states", "program": "our DFT code", "known_error": "In our tests on 61 crystals, our DFT code and VASP agreed within 0.05 eV on a centre and 1 point on a share nine times in ten, but another choice of orbitals often changes a share by 10 to 60% of itself, and typically moves a centre by 0.1 eV, or by 0.3 for an early metal's d and 0.7 for a metal's p."}, "notes": ["Our DFT code projects the states on free atoms' orbitals, made orthogonal by Löwdin's method, and our own script averages over energy, so counts and shares are approximate.", "A shell's centre is the mean energy of the middle 80% of its filled states, over all its element's atoms, and its marks are the means around their 10% and 90% points. Its count includes its share of the bonds, so a formally empty shell has one too.", "Energies are from the Fermi level, and states are counted down to −12 eV, or −17 for Y 4d, Sn 5s and Sn 5p. A shell may have gaps between its marks, so its centre is a mean and needn't be a level. Weight in a distant band can pull a mark far out, and the centre too.", "Densities of states are of both spins, and are converged to about 5%, except beside narrow peaks and in dips. Those at the Fermi level are averaged over about 0.1 eV, so beside a steep edge they take in its tail.", "The rest of the states lies in shells that aren't named, such as most elements' outer s, or in no orbital, as between the atoms. Most metals' empty p shells aren't projected on, so their neighbours' counts and shares take in part of that weight.", "The d shell of Y is wide enough to take in part of the neighbours' states, so its weight in the filled states and at the Fermi level can be too high.", "These states are calculated without spin–orbit coupling, which would split Sn 5p."], "values": {"filled_shells": {"Y 4d": {"electrons_per_atom": 2.2, "centre_eV": -3.1, "lower_mark_eV": -6.6, "upper_mark_eV": -0.9}, "Rh 4d": {"electrons_per_atom": 8.4, "centre_eV": -2.63, "lower_mark_eV": -4.2, "upper_mark_eV": -1.4}, "Sn 5s": {"electrons_per_atom": 1.3, "centre_eV": -8.46, "lower_mark_eV": -9.2, "upper_mark_eV": -4.0}, "Sn 5p": {"electrons_per_atom": 2.7, "centre_eV": -3.75, "lower_mark_eV": -5.2, "upper_mark_eV": -1.0}}, "states_at_the_fermi_level_per_eV_per_atom": 0.34, "mean_states_per_eV_per_atom_in_ranges_from_the_fermi_level": {"−1.5 to 0 eV": 0.47, "−0.3 to 0 eV": 0.3, "0 to 0.3 eV": 0.53, "0 to 1.5 eV": 0.53}, "shares_at_the_fermi_level_percent": {"Rh 4d": 49, "Sn 5p": 22, "Y 4d": 19, "Sn 5s": 1, "the rest": 8}, "states_at_the_fermi_level_per_eV_per_atom_of_its_element": {"Y 4d": 0.27, "Rh 4d": 0.34, "Sn 5s": 0.018, "Sn 5p": 0.3}}, "structure": {"cell": {"a": 4.498, "c": 7.117}, "sites": [["Y", "2a", 0, 0, 0], ["Rh", "4d", 0, 0.5, 0.25], ["Sn", "2b", 0, 0, 0.5]], "relaxed_in": "r²SCAN", "starting_structure": "a calculated one from the Open Quantum Materials Database"}, "ground_state": {"method": "r²SCAN", "program": "our DFT code", "energy_above_hull_meV_per_atom": 0, "magnetic_order": "none"}, "notes_on_the_results": {"notes": ["Within 1.5 eV of the Fermi level the density of states, per eV and atom and averaged over about 0.1 eV, is highest (1.23) at the lower end of that range. Within 1.5 eV of the Fermi level it is lowest (0.22) at the upper end of that range."]}, "run_times": {"this_property": ["Our DFT code, r²SCAN single point with density of states (4 atoms, 10×10×10 k-mesh, 18×18×18 k-mesh for the density of states): 31 s on 4 vCPUs (AMD EPYC)."]}}